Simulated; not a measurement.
{"formula": "BiTiWO6", "space_group": "C2", "property": "effective masses", "method": {"name": "r²SCAN+U without spin–orbit coupling or phonons, as the bare bands' conductivity masses, averaged over each edge's carriers at 300 K", "program": "The DFT code and BoltzTraP2 26.3.1"}, "notes": ["A carrier's mass is the harmonic mean over directions.", "The distance to the next band is the least at one k-point, among the states within 0.1 eV of the edge.", "A density-of-states mass is that of one band with both spins which would hold as many carriers.", "Spin–orbit coupling on its heavy atoms can change the masses markedly.", "The moments are held in their order, which a real crystal may have lost at 300 K. Another order, even of nearly the same energy, can halve or double a heavy mass.", "These masses can depend strongly on the U, and with the same U two codes differed by a quarter in one of our tests. Real carriers in such a crystal may hop as small polarons, which are left out.", "Coordinates of k are in the reciprocal axes of the conventional cell.", "The remaining notes are on the crystal's structure and ground state.", "The ground state's two gaps alone don't show whether spin–orbit coupling has inverted the bands.", "The gap in r²SCAN+U may be too narrow, but a U on Mo or W can also open a gap in a crystal that is really a metal.", "The magnetic orders were compared without spin–orbit coupling, which is strong on W, and can change which is lowest.", "r²SCAN+U can choose the wrong magnetic order, or give one to a crystal that really has none.", "A U can give moments to a compound with one d electron that really has none, as it does the metal SrVO₃, and VO₂, whose ions really pair.", "With a U, an order of the d orbitals can distort a crystal far more than it really does."], "caution": "Some of these results are doubtful; see the notes after them.", "structure": {"cell": {"a": 5.19, "b": 9.082, "c": 9.907, "beta": 90.34}, "sites": [["Bi", "4c", 0.001, 0, 0.2503], ["Ti", "2a", 0, 0.6535, 0], ["Ti", "2b", 0, 0.325, 0.5], ["W", "2a", 0, 0.3281, 0], ["W", "2b", 0, 0.6582, 0.5], ["O", "4c", 0.1311, 0.4942, 0.8889], ["O", "4c", 0.1316, 0.491, 0.3949], ["O", "4c", 0.1753, 0.1755, 0.3895], ["O", "4c", 0.1811, 0.8061, 0.395], ["O", "4c", 0.1865, 0.171, 0.8909], ["O", "4c", 0.1928, 0.8066, 0.896]], "relaxed_in": "r²SCAN+U (U = 1.4 eV on Ti and 3 eV on W)", "starting_structure": "a calculated one from the Alexandria database"}, "values": {"electron_mass_mₑ": 1.2, "electron_masses_by_direction_mₑ": {"along [101]": 0.69, "at 28° from a": 1.5, "along b": 2.7}, "electron_density_of_states_mass_mₑ": 1.5, "effective_density_of_conduction_states_at_300_K_per_cm3": 4.5e+19, "conduction_bottom_at": "zone-boundary point k = (0.5, 0.5, 0)", "distance_to_the_next_conduction_band_of_its_spin_eV": 0.25, "distance_to_the_conduction_bottom_of_the_other_spin_eV": 0.18, "hole_mass_mₑ": 5.0, "hole_masses_by_direction_mₑ": {"at 9° from the normal to the bc plane": 3.1, "along b": 7.0, "at 9° from c": 7.3}, "hole_density_of_states_mass_mₑ": 3.9, "effective_density_of_valence_states_at_300_K_per_cm3": 2e+20, "valence_top_at": "zone-boundary point k = (0.5, 0.5, −0.5)", "distance_to_the_next_valence_band_of_its_spin_eV": 0.27, "distance_to_the_valence_top_of_the_other_spin_eV": 1.16}, "ground_state": {"method": "r²SCAN+U", "program": "dft", "energy_above_hull_meV_per_atom": 59, "magnetic_order": "ferromagnetic"}, "notes_on_the_results": {"notes": ["The remaining notes are on the crystal's structure and ground state.", "The crystal's relaxation began in space group P-31c with 18 atoms in the primitive cell, and didn't keep that symmetry."], "on_the_method": {"known_error": "We have no test on magnets or on bands as narrow as its holes', whose masses depend strongly on the functional and the U, and whose real carriers often hop as small polarons."}}, "run_times": {"this_property": ["r²SCAN+U single point with band energies, 5 runs (18 atoms, 160 k-points, spin-polarised): from 42 s (bands at 78 k-points) to 1.7 min (bands at 320 k-points) on 16 vCPUs (AMD EPYC), summing to 6.9 min.", "BoltzTraP2, band interpolation and Boltzmann transport (18 atoms, 8 bands, 599 irreducible k-points): 8 s on 4 vCPUs (Intel Xeon).", "Together these used 1.9 vCPU-hours."]}}